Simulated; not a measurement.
{"formula": "CaCo3Rh3As4", "space_group": "P-6m2", "property": "magnetic ground state among collinear orders", "method": {"name": "r²SCAN", "program": "dft", "known_error": "On metals of V to Ni other than oxides and halides in our tests, it told rightly whether a magnet has a net moment or is an antiferromagnet in 82 of 96, made strong magnets' net moments 14% too large on average, and gave moments to 13 of 22 that have no magnetic order. Its competing phases and elements may have used any of our builds. Put on one zero, their energies agreed within 0.13 meV per atom in nine of ten, but about one magnetic run in fifty ended in another state."}, "notes": ["The moments are spins alone, and a site's is that within a sphere whose radius is about 0.4 of its atom's shortest bond.", "A label such as As2 counts that element's sites, in the structure's order.", "r²SCAN puts the magnetic metals Cr, Fe and Co too low in energy beside many of their compounds, so one that has been made can seem unstable, most of all where that element is among its competing phases.", "Plain r²SCAN's moments in the antiferromagnetic metals that we tested were about right where the measured ones are large, but 1 to 2 μB too high where those are about 2 μB or less. Plain r²SCAN also gives moments, small or large, to many metals that have no magnetic order."], "caution": "Some of these results are doubtful; see the notes after them.", "structure": {"cell": {"a": 7.01, "c": 3.765}, "sites": [["Ca", "1a", 0, 0, 0], ["Co", "3k", 0.2057, 0.7943, 0.5], ["Rh", "3j", 0.5322, 0.4678, 0], ["As", "1c", "1/3", "2/3", 0], ["As", "3k", 0.8178, 0.1822, 0.5]], "relaxed_in": "r²SCAN", "starting_structure": "a calculated one from the Open Quantum Materials Database"}, "values": {"magnetic_order": "antiferromagnetic", "kind_of_order_is_decided_in_this_method": true, "net_moment_μB_per_formula_unit": 0.0, "site_moments_μB": {"Co": [1.3, -1.3], "As2": [0.03, -0.03, 0.0]}, "list_of_orders": [{"order": "spins opposed in none of the Co–Co pairs at 2.67 Å, none at 3.76 Å and 2/3 at 4.34 Å", "energy_meV_per_magnetic_atom": -16.7}, {"order": "the ground state's order (spins opposed in none of the Co–Co pairs at 2.67 Å, all at 3.76 Å and 2/3 at 4.34 Å)", "energy_meV_per_magnetic_atom": -15.8}, {"order": "parallel spins", "energy_meV_per_magnetic_atom": 0}, {"order": "spins opposed in none of the Co–Co pairs at 2.67 Å, all at 3.76 Å and none at 4.34 Å", "energy_meV_per_magnetic_atom": 1.7}]}, "ground_state": {"method": "r²SCAN", "program": "dft", "energy_above_hull_meV_per_atom": 41}, "notes_on_the_results": {"notes": ["By their coarse meshes of k-points, the list's energies can be several meV off.", "Spins are parallel out to 2.68 Å, and opposed in all of the Co–Co pairs at 3.76 Å and in 2/3 at 4.33 Å. The spins form (101) layers 1.2 to 2.0 Å apart, two up and two down.", "This is the lowest state found from ten collinear starts. The list's distances and energies, per Co, are from rougher runs with fewer k-points, on the structure relaxed from parallel spins. With the two compared states relaxed and with the full k-points, this state lies 18.4 meV per Co below parallel spins. The order that is lowest in the list has no final run to set against this one, so the pattern of the opposed spins is in doubt. The list leaves out further states, from +44 up.", "By our own fit to the orders' energies, the couplings compete. So a non-collinear order, which this search leaves out, may be lower.", "In its magnetic order, a distortion shifts atoms by up to 0.01 Å, which is averaged out in the structure that is given."]}}